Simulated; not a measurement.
{"formula": "Lu3CuO6", "space_group": "P-1", "property": "relaxed structure and formation energy", "method": {"name": "r²SCAN", "program": "dft", "known_error": "On oxides and halides in our tests, it missed measured formation enthalpies by 0.07 eV per atom and volumes by 1% on average."}, "notes": ["A learned potential took the relaxation's first steps, and DFT finished it. No distortion of lower symmetry was looked for, except any that an order of spins or orbitals brings, so the crystal may be unstable against one.", "The hull is built from a list of measured and predicted phases of these elements, in the same method. Most of those were relaxed by a learned potential and then loosely by DFT, which in a few left the potential's cell as it was.", "In our tests the cohesive energies of 22 transition metals missed by 0.4 eV per atom on average, and a compound carries its elements' errors in proportion.", "A label such as Lu1 counts that element's sites, in the structure's order.", "The formation energy is relative to hcp Lu (ferromagnetic in r²SCAN, unlike the real metal; the moments lower it by about 25 meV per atom), fcc Cu and O₂ molecules.", "Our list of phases has no other structure of this formula, so none was compared.", "In our tests on oxides and fluorides of Cu or Ag that is beyond divalent, the gap in r²SCAN was typically 45 to 65% narrower than HSE06's, which may itself be too wide."], "caution": "Some of these results are doubtful; see the notes after them.", "values": {"formation_energy_eV_per_atom": -3.049, "energy_above_hull_meV_per_atom": 25, "cohesive_energy_eV_per_atom": 6.44, "band_gap_eV": 0.64, "gap_is_direct": false, "least_direct_gap_eV": 1.05, "density_g_per_cm3": 9.33, "volume_Å3_per_atom": 12.19, "magnetic_order": "none", "dimensions_of_bonding": 3, "is_polar": false, "nearest_neighbours_Å": {"Cu–O": 1.83, "Lu–O": 2.16}, "neighbours": {"Lu1": "6 O (2 at 2.21 and 4 at 2.22 Å) [LuO₆ octahedron, angles 77 to 103°]", "Lu2": "7 O at 2.16 to 2.41 Å", "Cu": "4 O (2 at 1.83 and 2 at 1.87 Å) [CuO₄ square]", "O1": "1 Cu at 1.83 Å and 3 Lu (1 at 2.22, 1 at 2.25 and 1 at 2.30 Å)", "O2": "1 Cu at 1.87 Å and 3 Lu (1 at 2.27, 1 at 2.30 and 1 at 2.41 Å)", "O3": "4 Lu at 2.16 to 2.26 Å"}, "shortest_distances_of_other_pairs_Å": {"Lu–Cu": 3.04, "Lu–Lu": 3.4, "Cu–Cu": 3.46}, "lowest_mixture_of_other_formulas": [{"formula": "Lu2O3", "space_group": "Ia-3", "share_of_atoms": 0.625, "formation_energy_eV_per_atom": -3.86, "structure_is_from": "the Materials Project"}, {"formula": "LuCu2O4", "space_group": "I4_1/a", "share_of_atoms": 0.35, "formation_energy_eV_per_atom": -1.887, "structure_is_from": "the Materials Project"}, {"formula": "O2", "space_group": "C2/m", "share_of_atoms": 0.025, "formation_energy_eV_per_atom": -0.028, "structure_is_from": "the Materials Project"}], "energy_above_that_mixture_meV_per_atom": 25}, "structure": {"cell": {"a": 3.459, "b": 5.314, "c": 6.786, "alpha": 90.28, "beta": 102.15, "gamma": 91.86}, "sites": [["Lu", "1a", 0, 0, 0], ["Lu", "2i", 0.3912, 0.4658, 0.7313], ["Cu", "1b", 0, 0, 0.5], ["O", "2i", 0.1253, 0.8111, 0.2967], ["O", "2i", 0.1551, 0.3019, 0.3939], ["O", "2i", 0.4742, 0.7417, 0.9729]], "relaxed_in": "r²SCAN", "before_relaxation": {"source": "a calculated one, made by putting other elements into a structure from the Materials Project or the Crystallography Open Database and relaxing it with the learned potential PET-OMat", "space_group": "P-1", "cell": {"a": 3.475, "b": 5.325, "c": 6.793, "alpha": 90.23, "beta": 102.13, "gamma": 91.9}, "sites": [["Lu", "1a", 0, 0, 0], ["Lu", "2i", 0.3892, 0.4671, 0.7326], ["Cu", "1b", 0, 0, 0.5], ["O", "2i", 0.1252, 0.8084, 0.2947], ["O", "2i", 0.1574, 0.3053, 0.3934], ["O", "2i", 0.4752, 0.7423, 0.9734]]}}, "notes_on_the_results": {"notes": ["With a gap as narrow as this crystal's, r²SCAN can put the wrong valley lowest, as it does in Ge.", "No moments survive from a start with parallel spins.", "The band gap is indirect, from Γ to the zone-boundary point k = (0, 0.5, 0). The least direct gap lies at the zone-boundary point k = (0, 0.5, 0). Here k is in the reciprocal axes of the conventional cell."]}, "run_times": {"relaxation_and_ground_state": ["The learned potential PET-MAD, first guess at the structure, which DFT may not use (10 atoms): 12 s on 4 vCPUs (AMD EPYC).", "r²SCAN single point, 3 runs (10 atoms): from 48 s (84 k-points, spin-polarised) to 81 s (384 k-points) on 4 vCPUs (Intel Xeon), summing to 3.3 min.", "r²SCAN relaxation (10 atoms, 162 k-points, 7 steps): 2.5 min on 4 vCPUs (Intel Xeon).", "r²SCAN single point with band energies, 2 runs (10 atoms, 192 k-points): 50 s (bands at 515 k-points) and 71 s (bands at 44 k-points) on 4 vCPUs.", "Together these used 32 vCPU-minutes."]}}